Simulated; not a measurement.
{"formula": "LiPSeS2", "space_group": "C2/m", "property": "orbital make-up of the electronic states", "method": {"name": "r²SCAN, with Löwdin's projections of the states", "program": "our DFT code", "known_error": "In our tests on 61 crystals, our DFT code and VASP agreed within 0.05 eV on a centre and 1 point on a share nine times in ten, but another choice of orbitals often changes a share by 10 to 60% of itself, and typically moves a centre by 0.1 eV, or by 0.3 for an early metal's d and 0.7 for a metal's p."}, "notes": ["Our DFT code projects the states on free atoms' orbitals, made orthogonal by Löwdin's method, and our own script averages over energy, so counts and shares are approximate.", "A shell's centre is the mean energy of the middle 80% of its filled states, over all its element's atoms, and its marks are the means around their 10% and 90% points. Its count includes its share of the bonds, so a formally empty shell has one too.", "Energies are from the valence-band top, and states are counted down to −17 eV. A shell may have gaps between its marks, so its centre is a mean and needn't be a level. Weight in a distant band can pull a mark far out, and the centre too.", "The shares of the highest filled and the lowest empty state are means over any states that are degenerate with them. Those within 0.3 eV can differ, since a flatter band nearby can outweigh that state.", "The rest of the states lies in shells that aren't named, such as most elements' outer s, or in no orbital, as between the atoms. Most metals' empty p shells aren't projected on, so their neighbours' counts and shares take in part of that weight.", "These states are calculated without spin–orbit coupling, which would split Se 4p.", "The remaining notes are on the crystal's structure and ground state.", "The gap in r²SCAN is typically 20 to 30% too narrow, by our tests."], "values": {"filled_shells": {"P 3p": {"electrons_per_atom": 2.9, "centre_eV": null, "lower_mark_eV": null, "upper_mark_eV": -3.6}, "Se 4p": {"electrons_per_atom": 4.2, "centre_eV": -2.82, "lower_mark_eV": -6.7, "upper_mark_eV": -0.6}, "S 3p": {"electrons_per_atom": 4.7, "centre_eV": -2.25, "lower_mark_eV": -5.7, "upper_mark_eV": -0.6}}, "shares_within_0.3_eV_of_the_valence_band_top_percent": {"S 3p": 67, "Se 4p": 31, "P 3p": 1, "the rest": 2}, "shares_within_0.3_eV_of_the_conduction_band_bottom_percent": {"Se 4p": 49, "P 3p": 18, "S 3p": 9, "the rest": 24}, "shares_of_the_highest_filled_state_percent": {"S 3p": 63, "Se 4p": 36, "the rest": 1}, "shares_of_the_lowest_empty_state_percent": {"Se 4p": 57, "P 3p": 19, "S 3p": 2, "the rest": 22}}, "structure": {"cell": {"a": 11.192, "b": 7.226, "c": 6.497, "beta": 123.2}, "sites": [["Li", "4g", 0, 0.2383, 0], ["P", "4i", 0.1579, 0, 0.5705], ["Se", "4h", 0, 0.234, 0.5], ["S", "4i", 0.1968, 0, 0.3037], ["S", "4i", 0.3232, 0, 0.9162]], "relaxed_in": "r²SCAN", "starting_structure": "a calculated one, made by putting other elements into a structure from the Materials Project or the Crystallography Open Database and relaxing it with the learned potential PET-OMat"}, "ground_state": {"method": "r²SCAN", "program": "our DFT code", "energy_above_hull_meV_per_atom": 33, "magnetic_order": "none"}, "notes_on_the_results": {"notes": ["Part of P 3p lies far down, among the s bands, which pull its lower mark down to −13.2 eV, and can pull its centre too, which comes out at −6.97 eV, so neither is given as a value."]}, "run_times": {"this_property": ["Our DFT code, r²SCAN single point with density of states (10 atoms, 5×5×5 k-mesh, 10×10×10 k-mesh for the density of states): 35 s on 16 vCPUs (Intel Xeon)."]}}